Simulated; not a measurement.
{"formula": "Rb2PuBr6", "space_group": "P2_1/c", "property": "electric field gradients and quadrupole couplings", "method": {"name": "r²SCAN+U (U = 1 eV on Pu)", "program": "dft", "known_error": "In our tests on 74 crystals, none a known magnet or with a U, 83 quadrupole couplings lay typically 10% from the measured ones, but small ones can be far off, and in four salts with nearly degenerate d orbitals Fe's Mössbauer splittings were mostly 1.6 to 3 times too large."}, "notes": ["The gradients are for atoms at rest. Vzz is the tensor's principal value of largest size. A coupling is the size of eQVzz/h, for the isotope's tabulated quadrupole moment Q (Stone, IAEA, INDC(NDS)-0833, 2021). A site's number counts its element's sites in the structure's order.", "Spin–orbit coupling is left out, which can move the gradients at and beside Pu. In our tests it moved some heavy elements' by next to nothing, and Bi's in Bi₂Se₃ by over half.", "The gradients are those of the magnetic state, whose order, uneven filling of the orbitals or slight distortion can give a site a gradient or an asymmetry that the structure's symmetry forbids. Where it makes a site's atoms differ, the largest is given. An NQR line leaves out the hyperfine field of that order, which would split it.", "The remaining notes are on the crystal's structure and ground state.", "With spin–orbit coupling a gap in r²SCAN+U is usually too narrow, so it needn't be nearer the real one than the gap without.", "r²SCAN+U can choose the wrong magnetic order, or give one to a crystal that really has none."], "caution": "The crystal's structure or ground state is in some doubt; see the notes after the results.", "structure": {"cell": {"a": 7.761, "b": 7.907, "c": 13.296, "beta": 123.83}, "sites": [["Rb", "4e", 0.2693, 0.056, 0.7529], ["Pu", "2a", 0, 0, 0], ["Br", "4e", 0.1865, 0.0023, 0.2476], ["Br", "4e", 0.2334, 0.7168, 0.0301], ["Br", "4e", 0.3228, 0.1997, 0.0358]], "relaxed_in": "r²SCAN+U (U = 1 eV on Pu)", "starting_structure": "a guess, made by putting other elements into another crystal's structure, and relaxing or resizing it with learned potentials"}, "values": {"sites": {"Rb": {"Vzz_1e21_V_per_m2": 1.08, "asymmetry": 0.7, "isotope": "87Rb", "quadrupole_coupling_size_MHz": 3.5, "highest_NQR_line_MHz": 1.89}, "Pu": {"Vzz_1e21_V_per_m2": null}, "Br1": {"Vzz_1e21_V_per_m2": 10.7, "asymmetry": 0.12, "Vzz_axis": "at 13° to its shortest bond (to Pu)", "isotope": "79Br", "quadrupole_coupling_size_MHz": 79.5, "highest_NQR_line_MHz": 39.9}, "Br2": {"Vzz_1e21_V_per_m2": 10.3, "asymmetry": 0.41, "Vzz_axis": "towards a neighbouring Pu", "isotope": "79Br", "quadrupole_coupling_size_MHz": 76.6, "highest_NQR_line_MHz": 39.4}, "Br3": {"Vzz_1e21_V_per_m2": 9.91, "asymmetry": 0.14, "Vzz_axis": "towards a neighbouring Pu", "isotope": "79Br", "quadrupole_coupling_size_MHz": 74.0, "highest_NQR_line_MHz": 37.1}}}, "ground_state": {"method": "r²SCAN+U", "program": "dft", "energy_above_hull_meV_per_atom": 0, "magnetic_order": "antiferromagnetic", "kind_of_order_is_decided_in_this_method": false}, "notes_on_the_results": {"notes": ["In 10²¹ V/m², Vzz comes out as −21.3 (asymmetry 0.05) at Pu. That isn't given as a value, since the f shell may be partly filled, and this calculation can't be relied on for which of its orbitals are filled.", "By Löwdin's projections, Br1's p orbital along the axis of Vzz holds 1.72 electrons, and the two across it 1.84 each on average; Br2's p orbital along the axis of Vzz holds 1.72 electrons, and the two across it 1.84 each on average; Br3's p orbital along the axis of Vzz holds 1.72 electrons, and the two across it 1.85 each on average. These counts move charge from anions to cations, so they compare only between sites with like neighbours, and to about 0.03 electron. In our tests an imbalance of under 0.2 electron followed the gradient poorly.", "The remaining notes are on the crystal's structure and ground state.", "The crystal's relaxation began in space group P4/mnc with 18 atoms in the primitive cell, and didn't keep that symmetry.", "The ground state's moments on plutonium are the spins alone, without the orbital moments that spin–orbit coupling brings. The real moments on plutonium, and their order, may be quite different, or they may vanish.", "The magnetic order is undecided, since the lowest states are too close to rank with confidence. The spins lie 7.7 Å or more apart and hardly couple, so they would be paramagnetic at all but the lowest temperatures.", "The electrons with a U may settle in several states, and this is the lowest that a search found in this cell. An order of f orbitals can distort a crystal far more here than it really does.", "The ground state's band edges weren't searched for again with spin–orbit coupling, so its gap with that may be too wide."]}, "run_times": {"this_property": ["r²SCAN+U single point with electric field gradients (36 atoms, 32 k-points, spin-polarised): 81 s on 16 vCPUs (AMD EPYC).", "r²SCAN+U single point (36 atoms, 32 k-points, spin-polarised): 2.5 min on 16 vCPUs (Intel Xeon).", "Together these used 61 vCPU-minutes."]}}